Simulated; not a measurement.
{"formula": "Zr5Ni2Al", "space_group": "I4/mmm", "property": "orbital make-up of the electronic states", "method": {"name": "r²SCAN, with Löwdin's projections of the states", "program": "our DFT code", "known_error": "In our tests on 61 crystals, our DFT code and VASP agreed within 0.05 eV on a centre and 1 point on a share nine times in ten, but another choice of orbitals often changes a share by 10 to 60% of itself, and typically moves a centre by 0.1 eV, or by 0.3 for an early metal's d and 0.7 for a metal's p."}, "notes": ["Our DFT code projects the states on free atoms' orbitals, made orthogonal by Löwdin's method, and our own script averages over energy, so counts and shares are approximate.", "A shell's centre is the mean energy of the middle 80% of its filled states, over all its element's atoms, and its marks are the means around their 10% and 90% points. Its count includes its share of the bonds, so a formally empty shell has one too.", "Energies are from the Fermi level, and states are counted down to −12 eV, or −17 for Zr 4d and Al 3p. A shell may have gaps between its marks, so its centre is a mean and needn't be a level. Weight in a distant band can pull a mark far out, and the centre too.", "Densities of states are of both spins, and are converged to about 5%, except beside narrow peaks and in dips. Those at the Fermi level are averaged over about 0.1 eV, so beside a steep edge they take in its tail.", "The rest of the states lies in shells that aren't named, such as most elements' outer s, or in no orbital, as between the atoms. Most metals' empty p shells aren't projected on, so their neighbours' counts and shares take in part of that weight."], "caution": "The crystal's structure or ground state is in some doubt; see the notes after the results.", "structure": {"cell": {"a": 4.372, "c": 15.587}, "sites": [["Zr", "2a", 0, 0, 0], ["Zr", "8g", 0, 0.5, 0.1405], ["Ni", "4e", 0, 0, 0.2471], ["Al", "2b", 0, 0, 0.5]], "relaxed_in": "r²SCAN", "starting_structure": "a calculated one from the Alexandria database"}, "values": {"filled_shells": {"Zr 4d": {"electrons_per_atom": 3.2, "centre_eV": -1.82, "lower_mark_eV": -3.9, "upper_mark_eV": -0.3}, "Ni 3d": {"electrons_per_atom": 8.8, "centre_eV": -2.19, "lower_mark_eV": -3.1, "upper_mark_eV": -0.9}, "Al 3p": {"electrons_per_atom": 2.4, "centre_eV": -2.19, "lower_mark_eV": -3.8, "upper_mark_eV": -0.8}}, "states_at_the_fermi_level_per_eV_per_atom": 0.74, "mean_states_per_eV_per_atom_in_ranges_from_the_fermi_level": {"−1.5 to 0 eV": 0.95, "−0.3 to 0 eV": 1.04, "0 to 0.3 eV": 0.97, "0 to 1.5 eV": 0.9}, "shares_at_the_fermi_level_percent": {"Zr 4d": 71, "Ni 3d": 17, "Al 3p": 3, "the rest": 9}, "states_at_the_fermi_level_per_eV_per_atom_of_its_element": {"Zr 4d": 0.84, "Ni 3d": 0.5, "Al 3p": 0.16}}, "ground_state": {"method": "r²SCAN", "program": "our DFT code", "energy_above_hull_meV_per_atom": 107, "magnetic_order": "antiferromagnetic"}, "notes_on_the_results": {"notes": ["Within 1.5 eV of the Fermi level the density of states, per eV and atom and averaged over about 0.1 eV, is highest (1.23) at −0.25 eV. Within 1.5 eV of the Fermi level it is lowest (0.41) at the upper end of that range.", "The remaining notes are on the crystal's structure and ground state.", "DFT often gives a metal weak moments that the real one lacks, so this one's may not be real."]}, "run_times": {"this_property": ["Our DFT code, r²SCAN single point with density of states (16 atoms, 192 k-points, 1,125-point k-mesh for the density of states, spin-polarised): 31 s on 16 vCPUs (AMD EPYC)."]}}